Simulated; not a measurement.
{"formula": "Zr3TaS8", "space_group": "R-3m", "property": "Bader charges", "method": {"name": "r²SCAN+rVV10, with Bader's analysis of the density", "program": "our DFT code", "known_error": "In our tests on over 100 crystals, our DFT code's and VASP's mean charges of an element differed by 0.01 e in the median, and by about 0.3 e at most, in perchlorates, where our DFT code's match a calculation with all the electrons."}, "notes": ["A Bader charge is not an oxidation state: in a salt it's usually smaller, and in an alloy it also counts how the atoms share the space.", "Our own script averages the atoms' charges, and gives any maximum of the density on a bond between two like atoms of a non-metal or metalloid to those atoms.", "Electrons between the atoms, as in an electride, count as an atom's unless the density has a maximum there.", "The values leave out spin–orbit coupling."], "structure": {"cell": {"a": 7.186, "c": 17.905}, "sites": [["Zr", "9d", 0.5, 0, 0.5], ["Ta", "3b", 0, 0, 0.5], ["S", "6c", 0, 0, 0.2494], ["S", "18h", 0.1604, 0.8396, 0.5816]], "relaxed_in": "r²SCAN+rVV10", "starting_structure": "a calculated one from the Alexandria database"}, "values": {"mean_charges_e": {"Zr": 2.13, "Ta": 2.13, "S": -1.07}, "mean_basin_volumes_Å3": {"Zr": 12.3, "Ta": 12.2, "S": 27.2}}, "ground_state": {"method": "r²SCAN+rVV10", "program": "our DFT code", "energy_above_hull_meV_per_atom": 38, "magnetic_order": "none"}, "notes_on_the_results": {"notes": ["The remaining notes are on the crystal's structure and ground state.", "The crystal's relaxation began in space group C2/m with 12 atoms in the primitive cell, and ended within 0.03 Å of the higher symmetry of space group R-3m.", "The ground state's Fermi level lies about 0.5 eV above a gap of about 0.7 eV, with 1 electron between them for every 12 atoms."]}, "run_times": {"this_property": ["Our DFT code, r²SCAN+rVV10 single point with Bader charges (12 atoms, 7×7×7 k-mesh): 19 s on 16 vCPUs (AMD EPYC)."]}}